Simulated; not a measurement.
{"formula": "GdN", "space_group": "Fm-3m", "property": "relaxed structure and ground state", "method": {"name": "LAK", "program": "VASP 6.6.1", "in_general": "The crystal is relaxed with density functional theory in VASP, a plane-wave PAW code, using LAK, a meta-GGA functional, with spin. DFT starts from a learned potential's guess (PET-MAD or PET-OMat) where that lies near the starting structure, and from the starting structure too where the guess goes far. A few collinear magnetic orders are tried wherever a moment survives, and the relaxation keeps the starting symmetry unless such an order lowers it. All this is at 0 K, for perfectly ordered crystals, without zero-point energy, spin–orbit coupling, a Hubbard U or long-range dispersion forces. VASP gives the energies, forces and stresses, and our own optimiser moves the atoms and the cell, with the stress corrected for the finite cutoff."}, "caution": "Some of these results are doubtful; see the notes after them.", "values": {"volume_Å3_per_atom": 15.89, "density_g_per_cm3": 8.95, "formation_energy_eV_per_atom": -1.625, "band_gap_eV": 0.0, "magnetic_order": "ferromagnetic", "net_spin_moment_μB_per_formula_unit": 7.0, "largest_atomic_spin_moment_μB": 6.97}, "structure": {"cell": {"a": 5.028}, "sites": [["Gd", "4a", 0, 0, 0], ["N", "4b", 0.5, 0.5, 0.5]], "relaxed_in": "LAK", "starting_structure": "a measured one from the Crystallography Open Database", "before_relaxation": {"space_group": "Fm-3m", "cell": {"a": 4.999}, "sites": [["Gd", "4a", 0, 0, 0], ["N", "4b", 0.5, 0.5, 0.5]]}}, "measured": ["Measured at an unlisted temperature: a = 4.999 Å (Wyckoff, Crystal Structures, volume 1, 1963; COD 9008638). The relaxed volume is 1.8% larger."], "notes_on_the_results": {"notes": ["Relaxed GdN: space group Fm-3m, 2 atoms in the primitive cell, 15.89 Å³ per atom, 8.95 g/cm³", "Neighbours: Gd has 6 N at 2.51 Å and 12 Gd at 3.56 Å [GdN₆ octahedron]. N has 6 Gd at 2.51 Å.", "Formation energy: −1.625 eV per atom, from ferromagnetic hcp Gd (space group P6_3/mmc) and N₂ molecules.", "Magnetism: undecided, since the lowest states are too close to rank with confidence. One has opposed spins and no net moment, and the results here are for another, which is ferromagnetic, with a net moment of 7.00 μB per formula unit (μ₀M = 2.568 T). The pairs that N bridges at over 140° are Gd–N–Gd at 5.03 Å (180°). The moments within atomic spheres, whose radii are about 0.4 of each atom's shortest bond and so grow with it, are Gd 6.97, N −0.15 μB.", "This is the lowest state found from five collinear starts. On the structure relaxed from parallel spins, rougher runs with fewer k-points give the states these energies in meV per Gd, by the share of Gd–Gd pairs that are opposed: parallel, 0; 1/4 at 3.55 Å and half at 5.03 Å, +0.7; half at 3.55 Å and all at 5.03 Å, +5.6; 2/3 at 3.55 Å and 1/3 at 5.03 Å, +6.9. With each relaxed and with the full k-points, the best other state of short period lies 5.5 meV per Gd higher. An order that turns over less often, as with two layers up and two down, or unevenly, as with one spin in four, lies closer to parallel spins, at +3.3 meV per Gd with the full k-points, but isn't counted as the best other state. The gap depends on the order: in LAK and on the same k-points, the other state, with opposed spins and no net moment, has a gap of 0.58 eV. The list leaves out further states, from +8.0 up.", "Band gap (LAK): none, as the valence and conduction bands overlap, by at least 0.15 eV. The density of states at the Fermi level, averaged over about 0.1 eV, is under 0.02 per eV per atom. It is a half-metal: the minority spin has a gap of 1.47 eV, with the Fermi level 0.89 eV above the gap's lower edge."]}, "run_times": {"this_calculation": ["VASP, LAK single point, 7 runs (spin-polarised, light settings): from 48 s (2 atoms, 12×12×12 k-mesh) to 12 min (8 atoms, 432 k-points) on 4 vCPUs, summing to 33 min.", "VASP, LAK single point (8 atoms, 1,024 k-points, spin-polarised): 12 min on 16 vCPUs (AMD EPYC).", "The learned potential PET-OMat, finite-difference Hessian to precondition DFT's relaxation, 3 runs: from 8 s (2 atoms) to 8 s (4 atoms) on 4 vCPUs (Intel Xeon), summing to 24 s.", "VASP, LAK relaxation, 2 runs (2 atoms, spin-polarised): 4.3 min (15×15×15 k-mesh, 3 steps) and 5.2 min (12×12×12 k-mesh, 4 steps) on 4 vCPUs.", "VASP, LAK relaxation, 2 runs (spin-polarised, 3 steps): 3.7 min (2 atoms, 16×16×16 k-mesh) and 14 min (4 atoms, 2,048 k-points) on 16 vCPUs.", "VASP, LAK single point with band energies (2 atoms, 16×16×16 k-mesh, bands at 524 k-points, spin-polarised): 9.0 min on 4 vCPUs (AMD EPYC).", "Together these used 11 vCPU-hours."]}}